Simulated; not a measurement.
{"formula": "SrNiPdBi2", "space_group": "P2_1/m", "property": "orbital make-up of the electronic states", "method": {"name": "r²SCAN, with Löwdin's projections of the states", "program": "our DFT code", "known_error": "In our tests on 61 crystals, our DFT code and VASP agreed within 0.05 eV on a centre and 1 point on a share nine times in ten, but another choice of orbitals often changes a share by 10 to 60% of itself, and typically moves a centre by 0.1 eV, or by 0.3 for an early metal's d and 0.7 for a metal's p."}, "notes": ["Our DFT code projects the states on free atoms' orbitals, made orthogonal by Löwdin's method, and our own script averages over energy, so counts and shares are approximate.", "A shell's centre is the mean energy of the middle 80% of its filled states, over all its element's atoms, and its marks are the means around their 10% and 90% points. Its count includes its share of the bonds, so a formally empty shell has one too.", "Energies are from the Fermi level, and states are counted down to −12 eV, or −17 for Bi 6s and Bi 6p. A shell may have gaps between its marks, so its centre is a mean and needn't be a level. Weight in a distant band can pull a mark far out, and the centre too.", "Densities of states are of both spins, and are converged to about 5%, except beside narrow peaks and in dips. Those at the Fermi level are averaged over about 0.1 eV, so beside a steep edge they take in its tail.", "The rest of the states lies in shells that aren't named, such as most elements' outer s, or in no orbital, as between the atoms. Most metals' empty p shells aren't projected on, so their neighbours' counts and shares take in part of that weight.", "The empty d shell of Sr is projected on for the shares, and not for the counts.", "The d shell of Sr is wide enough to take in part of the neighbours' states, so its weight at the Fermi level can be too high.", "These states are calculated without spin–orbit coupling, which would split Bi 6p."], "values": {"filled_shells": {"Ni 3d": {"electrons_per_atom": 9.0, "centre_eV": -1.62, "lower_mark_eV": -2.9, "upper_mark_eV": -0.8}, "Pd 4d": {"electrons_per_atom": 9.5, "centre_eV": -2.83, "lower_mark_eV": -4.1, "upper_mark_eV": -1.4}, "Bi 6s": {"electrons_per_atom": 1.8, "centre_eV": -11.25, "lower_mark_eV": -12.3, "upper_mark_eV": -6.5}, "Bi 6p": {"electrons_per_atom": 3.7, "centre_eV": -3.05, "lower_mark_eV": -5.0, "upper_mark_eV": -0.6}}, "states_at_the_fermi_level_per_eV_per_atom": 0.48, "mean_states_per_eV_per_atom_in_ranges_from_the_fermi_level": {"−1.5 to 0 eV": 0.88, "−0.3 to 0 eV": 0.59, "0 to 0.3 eV": 0.44, "0 to 1.5 eV": 0.37}, "shares_at_the_fermi_level_percent": {"Bi 6p": 39, "Ni 3d": 23, "Sr 4d": 14, "Pd 4d": 14, "Bi 6s": 3, "the rest": 7}, "states_at_the_fermi_level_per_eV_per_atom_of_its_element": {"Sr 4d": 0.33, "Ni 3d": 0.54, "Pd 4d": 0.33, "Bi 6s": 0.041, "Bi 6p": 0.46}}, "structure": {"cell": {"a": 4.822, "b": 4.771, "c": 10.377, "beta": 91.15}, "sites": [["Sr", "2e", 0.2434, 0.25, 0.2388], ["Ni", "2e", 0.2521, 0.25, 0.6141], ["Pd", "2e", 0.7887, 0.25, 0.9998], ["Bi", "2e", 0.2738, 0.25, 0.863], ["Bi", "2e", 0.7491, 0.25, 0.5003]], "relaxed_in": "r²SCAN", "starting_structure": "a calculated one, made by putting other elements into a structure from the Materials Project or the Crystallography Open Database and relaxing it with the learned potential PET-OMat"}, "ground_state": {"method": "r²SCAN", "program": "our DFT code", "energy_above_hull_meV_per_atom": 45, "magnetic_order": "none"}, "notes_on_the_results": {"notes": ["Within 1.5 eV of the Fermi level the density of states, per eV and atom and averaged over about 0.1 eV, is highest (2.45) at the lower end of that range. Within 1.5 eV of the Fermi level it is lowest (0.22) at the upper end of that range."]}, "run_times": {"this_property": ["Our DFT code, r²SCAN single point with density of states, 2 runs (10 atoms, 256 k-points, 1,372-point k-mesh for the density of states): 55 to 70 s each on 16 vCPUs (AMD EPYC).", "Of these, the runs added for the analysis of the shells (methods run: r²SCAN) used 19 vCPU-minutes.", "Of these, the runs added for the analysis of the Fermi level (methods run: r²SCAN) used 15 vCPU-minutes.", "A calculation may also rest on runs that weren't added for it."]}}